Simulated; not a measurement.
{"formula": "K3PbMn2Cl9", "space_group": "P-3m1", "property": "orbital make-up of the electronic states", "method": {"name": "r²SCAN+U+rVV10 (U = 1.7 eV on Mn), with Löwdin's projections of the states", "program": "our DFT code", "known_error": "In our tests on eleven compounds of Cr to Ni, VASP's U, which acts on other orbitals than our DFT code's, gave the d states 1 to 9 points more of the valence edge, in one made the lowest empty state another band's, and moved the d states' centre up by up to 0.4 eV and the anion's p down by up to 0.6 in the five where those were compared, while another choice of orbitals often changes a share by 10 to 60% of itself."}, "notes": ["Our DFT code projects the states on free atoms' orbitals, made orthogonal by Löwdin's method, and our own script averages over energy, so counts and shares are approximate.", "A shell's centre is the mean energy of the middle 80% of its filled states, over all its element's atoms, and its marks are the means around their 10% and 90% points. Its count includes its share of the bonds, so a formally empty shell has one too.", "Energies are from the valence-band top, and states are counted down to −12 eV, or −17 for K 3p, Pb 6s, Pb 6p and Cl 3p. A shell may have gaps between its marks, so its centre is a mean and needn't be a level. Weight in a distant band can pull a mark far out, and the centre too.", "The U lowers the filled states of the shell that it acts on and raises the empty ones, so these figures depend on its size.", "The shares of the highest filled and the lowest empty state are means over any states that are degenerate with them. Those within 0.3 eV can differ, since a flatter band nearby can outweigh that state.", "The rest of the states lies in shells that aren't named, such as most elements' outer s, or in no orbital, as between the atoms. Most metals' empty p shells aren't projected on, so their neighbours' counts and shares take in part of that weight.", "These states are calculated without spin–orbit coupling, which would split Pb 6p.", "The remaining notes are on the crystal's structure and ground state.", "In our tests on five chlorides and bromides, the gap in r²SCAN with a U was up to 1.5 eV too narrow.", "With spin–orbit coupling a gap in r²SCAN+U+rVV10 is usually too narrow, so it needn't be nearer the real one than the gap without.", "r²SCAN+U+rVV10 can choose the wrong magnetic order, or give one to a crystal that really has none."], "values": {"filled_shells": {"K 3p": {"electrons_per_atom": 6.0, "centre_eV": -12.76, "lower_mark_eV": -12.8, "upper_mark_eV": -12.6}, "Pb 6s": {"electrons_per_atom": 2.0, "centre_eV": -6.07, "lower_mark_eV": -8.5, "upper_mark_eV": -0.6}, "Pb 6p": {"electrons_per_atom": 1.3, "centre_eV": null, "lower_mark_eV": null, "upper_mark_eV": -1.5}, "Mn 3d": {"electrons_per_atom": 5.2, "centre_eV": -2.84, "lower_mark_eV": -4.2, "upper_mark_eV": -0.8}, "Cl 3p": {"electrons_per_atom": 5.7, "centre_eV": -2.24, "lower_mark_eV": -4.0, "upper_mark_eV": -1.1}}, "shares_within_0.3_eV_of_the_valence_band_top_percent": {"Cl 3p": 59, "Mn 3d": 25, "Pb 6s": 12, "Pb 6p": 1, "the rest": 3}, "shares_within_0.3_eV_of_the_conduction_band_bottom_percent": {"Pb 6p": 46, "Mn 3d": 25, "Cl 3p": 6, "the rest": 22}, "shares_of_the_highest_filled_state_percent": {"Cl 3p": 61, "Mn 3d": 22, "Pb 6s": 13, "Pb 6p": 1, "the rest": 2}, "shares_of_the_lowest_empty_state_percent": {"Pb 6p": 41, "Mn 3d": 34, "Cl 3p": 4, "the rest": 21}}, "structure": {"cell": {"a": 7.199, "c": 9.434}, "sites": [["K", "1a", 0, 0, 0], ["K", "2d", "1/3", "2/3", 0.2731], ["Pb", "1b", 0, 0, 0.5], ["Mn", "2d", "1/3", "2/3", 0.8437], ["Cl", "3e", 0.5, 0, 0], ["Cl", "6i", 0.1698, 0.8302, 0.6962]], "relaxed_in": "r²SCAN+U+rVV10 (U = 1.7 eV on Mn)", "starting_structure": "a calculated one from the Alexandria database"}, "ground_state": {"method": "r²SCAN+U+rVV10", "program": "our DFT code", "energy_above_hull_meV_per_atom": 69, "magnetic_order": "antiferromagnetic"}, "notes_on_the_results": {"notes": ["Part of Pb 6p lies far down, among the s bands, which pull its lower mark down to −14.5 eV, and can pull its centre too, which comes out at −5.49 eV, so neither is given as a value.", "The highest energy at which K 3p holds most of the states is −12.61 eV, and the next band begins 5.10 eV above that."]}, "run_times": {"this_property": ["Our DFT code, r²SCAN+U+rVV10 single point with density of states (15 atoms, 48 k-points, 486-point k-mesh for the density of states, spin-polarised): 1.9 min on 16 vCPUs (Intel Xeon)."]}}